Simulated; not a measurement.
{"formula": "NiCl2·2H2O", "space_group": "C2/m", "property": "relaxed structure and formation energy", "method": {"name": "r²SCAN+U+rVV10 (U = 2.4 eV on Ni)", "program": "dft", "known_error": "On molecular and organic crystals with hydrogen in our tests, none with a Hubbard U, it put 14 formation energies 0.1 eV per atom below their measured enthalpies, and made volumes 5% too small, on average. Its competing phases and elements may have used any of our builds. Put on one zero, their energies agreed within 0.13 meV per atom in nine of ten, but about one magnetic run in fifty ended in another state."}, "notes": ["The hull is built from a list of measured and predicted phases of these elements, in the same method. Most of those were relaxed by a learned potential and then loosely by DFT, which in a few left the potential's cell as it was.", "The energies of the metals with a U, and of O₂, F₂ and Cl₂, each have a shift that is fitted to measured formation enthalpies.", "The formation energy leaves out zero-point energy, which matters with so much hydrogen.", "The formation energy is relative to Ni's fitted energy, O₂'s fitted energy, H₂ molecules and Cl₂'s fitted energy.", "Our list of phases has no other structure of this formula, so none was compared.", "Its gap is called direct or indirect in the zone of the magnetic cell, which is twice as large as the crystal's primitive cell and folds its bands.", "In our tests on oxides of divalent Mn or Ni, the gap in r²SCAN with a U was mostly too narrow, by up to 1.8 eV.", "r²SCAN+U+rVV10 can choose the wrong magnetic order, or give one to a crystal that really has none."], "values": {"formation_energy_eV_per_atom": -1.084, "energy_above_hull_meV_per_atom": 3, "band_gap_eV": 3.4, "gap_is_direct": false, "least_direct_gap_eV": 3.65, "density_g_per_cm3": 2.66, "volume_Å3_per_atom": 11.5, "magnetic_order": "antiferromagnetic", "kind_of_order_is_decided_in_this_method": true, "net_moment_μB_per_formula_unit": 0.0, "dimensions_of_bonding": 1, "is_polar": false, "nearest_neighbours_Å": {"O–H": 0.97, "Ni–O": 2.02, "H–Cl": 2.22}, "neighbours": {"Ni": "2 O at 2.02 Å (180° apart) and 4 Cl (2 at 2.39 and 2 at 2.44 Å) [NiO₂Cl₄ octahedron]", "O": "2 H at 0.97 Å (108° apart) and 1 Ni at 2.02 Å", "H": "1 O at 0.97 Å, facing 1 Cl at 2.22 Å (O–H···Cl 166°)", "Cl": "2 H at 2.22 Å (bonded to other atoms) and 2 Ni at 2.39 and 2.44 Å (Ni–Cl–Ni 92°)"}, "shortest_distances_of_other_pairs_Å": {"Ni–Ni": 3.48}, "lowest_mixture_of_other_formulas": [{"formula": "NiCl2·4H2O", "space_group": "P2_1/c", "share_of_atoms": 0.833, "formation_energy_eV_per_atom": -1.097, "structure_is_from": "the Materials Project"}, {"formula": "NiCl2", "space_group": "R-3m", "share_of_atoms": 0.167, "formation_energy_eV_per_atom": -1.039, "structure_is_from": "the Materials Project"}], "energy_above_that_mixture_meV_per_atom": 3}, "measured": ["Measured: density 2.621 g/cm³ (single crystal, X-ray density, X-ray Weissenberg).", "Measured: density 2.622 g/cm³ (single crystal, direct density measurement).", "Measured: formation enthalpy -220.4 kcal/mol for NiCl2(H2O)2 (298.15 K).", "Measured: formation enthalpy -220.4 kcal/mol for NiCl2(H2O)2, or -1.062 eV/atom (298.15 K)."], "structure": {"cell": {"a": 7.004, "b": 8.559, "c": 3.481, "beta": 97.37}, "sites": [["Ni", "2a", 0, 0, 0], ["O", "4g", 0, 0.2362, 0], ["H", "8j", 0.0871, 0.3028, 0.1674], ["Cl", "4i", 0.241, 0, 0.5527]], "relaxed_in": "r²SCAN+U+rVV10 (U = 2.4 eV on Ni)", "before_relaxation": {"source": "a calculated one from the Open Quantum Materials Database", "space_group": "C2/m", "cell": {"a": 7.249, "b": 8.316, "c": 3.515, "beta": 98.42}, "sites": [["Ni", "2a", 0, 0, 0], ["O", "4g", 0, 0.243, 0], ["H", "8j", 0.0898, 0.3122, 0.1621], ["Cl", "4i", 0.2337, 0, 0.5622]]}}, "notes_on_the_results": {"notes": ["DFT reaches this structure both by itself and after a learned potential has taken the relaxation's first steps. No distortion of lower symmetry was looked for, except any that an order of spins or orbitals brings, so the crystal may be unstable against one.", "Through its 2 O and 4 Cl, Ni shares edges with 2 Ni.", "The strongest bonds, judged by their lengths, form chains, and the shortest contact between those is H–Cl at 2.22 Å. Between atoms other than H it is O–Cl at 3.18 Å.", "Occupations of the d shells' natural orbitals, out of 1 for each spin, with U = 2.4 eV on Ni: Ni, majority 1.00 × 4, 0.99 and minority 1.00 × 3, 0.16, 0.13."]}, "run_times": {"relaxation_and_ground_state": ["The learned potential PET-OMat, first guess at the structure, which DFT may not use (9 atoms): 11 s on 4 vCPUs (AMD EPYC).", "r²SCAN+U+rVV10 single point, 6 runs (9 atoms): from 7 s (81 k-points, spin-polarised) to 12 s (128 k-points, spin-polarised, light settings) on 4 vCPUs (Intel Xeon), summing to 53 s.", "r²SCAN+U+rVV10 single point, 7 runs (spin-polarised, light settings): from 4 s (18 atoms, 48 k-points) to 10 s (36 atoms, 32 k-points) on 16 vCPUs (Intel Xeon), summing to 47 s.", "r²SCAN+U+rVV10 relaxation, 5 runs (spin-polarised): from 5 s (9 atoms, 96 k-points, 2 steps) to 11 s (18 atoms, 192 k-points, 2 steps) on 16 vCPUs (Intel Xeon), summing to 42 s.", "r²SCAN+U+rVV10 single point with band energies, 3 runs (18 atoms, 192 k-points, spin-polarised): from 13 s (bands at 33 k-points) to 15 s (bands at 100 k-points) on 16 vCPUs (Intel Xeon), summing to 41 s.", "Together these used 39 vCPU-minutes."]}}